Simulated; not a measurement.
{"title": "On GaN(0001), with three F for every four top Ga atoms, one Ga atom takes 1 HCOO in exchange for the surface's halide", "sort": "ligand exchange", "process": "A model of a step in thermal atomic layer etching. Materials and reagents are varied systematically, so this pair needn't be a known or workable etch.", "surface": "GaN(0001), with three F for every four top Ga atoms. The reacting atom is one of the top Ga atoms, chosen for its bonds to F. It starts with 3 N and 3 F as neighbours, of which no F is terminal.", "notation": "Each energy is that of its equation's right side less the left, so it's negative where energy is released. What isn't in square brackets is a gas.", "series": [{"series": "On fluorides and fluorinated surfaces, a metal atom takes 1 HCOO in exchange for the surface's halide", "what_changes": "the surface", "here": "GaN(0001), with three F for every four top Ga atoms"}, {"series": "On GaN(0001), with three F for every four top Ga atoms, one Ga atom takes 1 of an anionic ligand in exchange for the surface's halide", "what_changes": "the ligand", "here": "HCOO"}, {"series": "On GaN(0001), with three F for every four top Ga atoms, one Ga atom takes one HCOO after another", "what_changes": "their number", "here": 1}], "method": {"slab": "The slab was cut from the bulk crystal, with 4 bilayers, and H on three in four of the back's N atoms, which fills its bands. The lowest 2 bilayers and those H are held. A search with a learned potential then led to a lower form of its top, which DFT confirmed and relaxed. For this record DFT relaxed all but the 76 held atoms of the slab's 152 (Ga₆₄N₆₄H₁₂F₁₂), in a periodic cell of 12.71 by 12.71 Å at 120° (1.40 nm²) that is 30 Å high.", "dft": "Plane-wave PAW DFT in our DFT code, with a cutoff of 570 eV (around which the plane waves fade out), the Γ point alone, Gaussian smearing of 0.02 eV and a dipole correction. Each gas is one molecule in a box, at the same cutoff. Structures were converged on r²SCAN+rVV10's own forces, to 0.03 eV/Å unless a doubt says otherwise, by our optimiser, in which a learned potential only chooses the next point. Each energy is then a single point with a search for lower electronic states, magnetic ones included. The values in HSE06-D3(BJ), rev-vdW-DF2, RPBE and ωB97M-V are such single points on r²SCAN+rVV10's structures, and not those methods' own minima or saddles. RPBE has no dispersion term, so can put a state that dispersion binds, as it does a large adsorbed molecule, far too high.", "search": "Each changed surface was searched with the potential PET-MAD-S 1.6, learned from r²SCAN without spin, with D3(BJ) added, in 192 relaxations from random starts, short hot dynamics, ligands placed anew and hops of anions. Only forms in which every ligand is whole and bonded to the reacting atom, and no other metal atom has moved by over 1.6 Å, were counted. Molecules' shapes and spins were searched with the learned potential OrbMol-v2. DFT relaxed the lowest one or few of each, and its own lowest is given. A lower form may exist."}, "known_errors": ["This sort missed our check against the temperatures at which chlorosilanes and TiCl₄ begin to etch fluoride powders, which tests only an order. Over 17 cases, the energy of an atom's whole removal from one flat face in r²SCAN+rVV10 put 28 of 38 like pairs (74%) in the measured order, where the mark was 75% and chance gives 50%. Those cases rest on seven slabs, and no other ligand or sort of surface was tested.", "A search with twice the effort and another seed led DFT to a form of one of the changed surfaces over 0.1 eV lower in 11 of 46 repeated cases (by up to 1.33 eV). Those repeats were made without any deeper search. On halides, slabs with 1.5 to 2.1 times the atoms changed 12 cases' energies by 0.076 eV on average (2.1% of their mean size), and by at most 0.22. VASP, on the same structures and where it found the same total moments, changed 26 cases' energies by 0.035 eV on average (1.3% of their mean size), and by at most 0.18. A finer k-mesh changed 24 cases' energies by 0.007 eV on average (0.2% of their mean size), and by at most 0.08.", "With two or more ligands on the atom, one search alone can miss a far lower form. ", "Molecules and crystals passed our check of the changes between like cases, against measured or tabulated enthalpies, which include the vibrations that these energies lack. r²SCAN+rVV10's mean errors, with their shares of the enthalpies' mean size, were 0.17 eV (5%) for 19 sublimations of halides, 0.10 eV (9%) for 13 gaseous dimers and adducts, 0.31 eV (33%) for 9 gas reactions that each exchange two to four F for Cl (half of it from InF₃ alone) and 0.33 eV (35%) for 4 reactions that form gaseous acetylacetonates. In the first two groups its values mostly lie above the enthalpies. On r²SCAN+rVV10's structures the four shares were 4, 8, 50 and 52% in HSE06-D3(BJ); 11, 10, 39 and 46% in rev-vdW-DF2; 43, 42, 41 and 53% in RPBE; 4, 5, 35 and 24% in ωB97M-V.", "Energies are electronic ones, extrapolated to no smearing, with no zero-point, thermal or entropy terms and no spin–orbit coupling. They hold for this slab and coverage, and the slab's size wasn't varied for this case.", "These are differences between minima. No barrier was calculated, nor any decomposition of the ligands, and each gas is the one written molecule, though some would condense or form larger ones."], "doubts": ["The slab is undoped, so the field of the crystal's spontaneous polarisation isn't screened by carriers."], "values": [{"quantity": "energy to take up the last ligand from its acid", "definition": "[the starting surface] + HCOOH → [the surface with 1 HCOO on its Ga atom and 1 F fewer] + HF", "eV": {"r²SCAN+rVV10": -1.4, "HSE06-D3(BJ)": -1.54, "rev-vdW-DF2": -1.18, "RPBE": -0.81, "ωB97M-V": -1.43}, "agreement": "The 4 methods with dispersion agree on the sign, and span 0.36 eV, or 26% of r²SCAN+rVV10's value. RPBE, without dispersion, has the same sign as r²SCAN+rVV10."}], "notes": ["With 1 HCOO, 7 of the surface's own F have gone to new sites, and that state's energy includes this, on which the methods can differ much."], "states": {"about": "All of these are r²SCAN+rVV10's, unless a key names another method. An atom's number is its place in the cell, and a bonded neighbour is any atom within about 1.3 times the sum of the covalent radii. A slab's gap and edges are those of the whole thin slab at its k-points, surface states and underside included, so they aren't the material's own. The dipole is the whole cell's, and is positive where its positive end is on top. Numbers differ from state to state. Positions are those of the reacting atom, its ligands and their bonded neighbours, or of the atoms around a vacancy, with the vacuum along +z.", "each": [{"state": "the starting surface", "formula": "Ga₆₄N₆₄H₁₂F₁₂", "bonded_neighbours_Å": {"Ga127": "N107 1.98, N111 1.98, N100 1.99, F144 2.08, F147 2.12, F151 2.23"}, "bonds_that_tie_it_to_the_surface_Å": {"Ga127": [1.98, 1.98, 1.99, 2.08, 2.12, 2.23]}, "bader_charges_e": {"Ga127": 1.9}, "gap_eV": {"r²SCAN+rVV10": 2.46, "HSE06-D3(BJ)": 3.31}, "band_edges_from_the_vacuum_eV": {"r²SCAN+rVV10": {"highest_filled": -8.17, "lowest_empty": -5.71}, "HSE06-D3(BJ)": {"highest_filled": -8.77, "lowest_empty": -5.46}}, "dipole_e_Å": -3.0, "positions_Å": "N100 4.76 9.99 14.63; N107 3.06 7.34 14.71; N111 1.66 10.11 14.63; Ga127 3.17 9.15 15.49; F144 3.44 10.85 16.66; F147 4.53 8.06 16.69; F151 1.40 8.51 16.68"}, {"state": "the surface with 1 HCOO on its Ga atom and 1 F fewer", "formula": "Ga₆₄CH₁₃N₆₄O₂F₁₁", "other_starts_relaxed_by_dft_lie_higher_by_eV": [0.01, 0.01, 0.02], "bonded_neighbours_Å": {"Ga127": "O154 1.90, N100 1.93, N111 1.94, N107 1.95"}, "bonds_that_tie_it_to_the_surface_Å": {"Ga127": [1.93, 1.94, 1.95]}, "ligands'_bonds_to_metal_atoms_Å": ["HCOO: O152–Ga121 1.91, O154–Ga127 1.90"], "rise_from_its_starting_place_Å": -0.12, "bader_charges_e": {"Ga127": 1.75, "O152": -1.25, "O154": -1.25, "sum over the ligands": -0.62}, "gap_eV": {"r²SCAN+rVV10": 2.52, "HSE06-D3(BJ)": 3.36}, "band_edges_from_the_vacuum_eV": {"r²SCAN+rVV10": {"highest_filled": -8.09, "lowest_empty": -5.57}, "HSE06-D3(BJ)": {"highest_filled": -8.7, "lowest_empty": -5.35}}, "dipole_e_Å": -2.93, "positions_Å": "N100 4.74 10.08 14.75; N107 3.18 7.27 14.93; N111 1.56 10.05 14.69; Ga121 1.62 11.88 15.38; Ga127 3.15 9.18 15.37; O152 1.82 11.47 17.22; C153 2.35 10.46 17.78; O154 3.00 9.53 17.23; H155 2.26 10.41 18.86"}, {"state": "HCOOH", "formula": "CH₂O₂", "bonded_neighbours_Å": {"H1": "O2 0.97"}, "bader_charges_e": {"H1": 0.59, "O4": -1.21}}, {"state": "HF", "formula": "HF", "bonded_neighbours_Å": {"H1": "F2 0.92"}, "bader_charges_e": {"H1": 0.72, "F2": -0.72}}]}, "run_times": ["r²SCAN+rVV10 relaxation in our DFT code, with the learned potential PET-MAD choosing the steps, 5 runs (152 to 155 atoms): 86 to 197 s each on 16 vCPUs (Intel Xeon).", "r²SCAN+rVV10 single point in our DFT code, with a search for lower electronic states, 5 runs (152 to 155 atoms): 97 to 334 s each on 16 vCPUs (AMD EPYC, Intel Xeon).", "search for low forms with the learned potential PET-MAD and D3(BJ), 2 runs (152 to 155 atoms): 1,893 to 3,338 s each on 16 vCPUs (Intel Xeon).", "rev-vdW-DF2 single point in our DFT code, with a search for lower electronic states, 2 runs (152 to 155 atoms): 102 to 170 s each on 16 vCPUs (Intel Xeon).", "RPBE single point in our DFT code, with a search for lower electronic states, 2 runs (152 to 155 atoms): 150 to 164 s each on 16 vCPUs (Intel Xeon).", "HSE06-D3(BJ) single point in our DFT code, with a search for lower electronic states (152 atoms): 371 s on 16 vCPUs (AMD EPYC).", "ωB97M-V single point in our DFT code, with a search for lower electronic states (152 atoms): 1,435 s on 16 vCPUs (Intel Xeon).", "HSE06-D3(BJ) single point in our DFT code, with a search for lower electronic states (155 atoms): 21 s on one H100.", "ωB97M-V single point in our DFT code, with a search for lower electronic states (155 atoms): 52 s on one H100.", "search for a molecule's low forms with the learned potential OrbMol-v2, 2 runs (2 to 5 atoms): 11 to 16 s each on 8 vCPUs (AMD EPYC).", "r²SCAN+rVV10 relaxation of a molecule in our DFT code, with the learned potential OrbMol-v2 choosing the steps, 2 runs (2 to 5 atoms): 12 to 16 s each on 16 vCPUs (AMD EPYC).", "r²SCAN+rVV10 single point of a molecule in our DFT code, with a search for lower electronic states, 2 runs (2 to 5 atoms): 32 to 40 s each on 8 vCPUs (AMD EPYC).", "rev-vdW-DF2 single point of a molecule in our DFT code, with a search for lower electronic states, 2 runs (2 to 5 atoms): 18 to 21 s each on 8 vCPUs (AMD EPYC).", "RPBE single point of a molecule in our DFT code, with a search for lower electronic states, 2 runs (2 to 5 atoms): 9 to 13 s each on 8 vCPUs (AMD EPYC).", "HSE06-D3(BJ) single point of a molecule in our DFT code, with a search for lower electronic states, 2 runs (2 to 5 atoms): 19 to 28 s each on 8 vCPUs (AMD EPYC).", "ωB97M-V single point of a molecule in our DFT code, with a search for lower electronic states, 2 runs (2 to 5 atoms): 66 to 72 s each on 8 vCPUs (AMD EPYC)."]}